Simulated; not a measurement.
{"formula": "Li2CeFeH8", "space_group": "P2/m", "property": "electric field gradients and quadrupole couplings", "method": {"name": "r²SCAN", "program": "dft", "known_error": "In our tests on 74 crystals, none a known magnet or with a U, 83 quadrupole couplings lay typically 10% from the measured ones, but small ones can be far off, and in four salts with nearly degenerate d orbitals Fe's Mössbauer splittings were mostly 1.6 to 3 times too large."}, "notes": ["The gradients are for atoms at rest. Vzz is the tensor's principal value of largest size. A coupling is the size of eQVzz/h, for the isotope's tabulated quadrupole moment Q (Stone, IAEA, INDC(NDS)-0833, 2021). A site's number counts its element's sites in the structure's order.", "Spin–orbit coupling is left out, which can move the gradients at and beside Ce. In our tests it moved some heavy elements' by next to nothing, and Bi's in Bi₂Se₃ by over half.", "The gradients are those of the magnetic state, whose order, uneven filling of the orbitals or slight distortion can give a site a gradient or an asymmetry that the structure's symmetry forbids. Where it makes a site's atoms differ, the largest is given. An NQR line leaves out the hyperfine field of that order, which would split it.", "Our tests had no ²H.", "The remaining notes are on the crystal's structure and ground state.", "r²SCAN leaves the 4f electron of trivalent Ce at the Fermi level, which can make an insulator a metal. A partly filled 4f shell has several states in r²SCAN, and a calculation can end in one that is up to 0.1 eV per atom above the lowest.", "r²SCAN can give a metal moments that are too large, or that the real one lacks, and can choose the wrong order."], "caution": "Some of these results are doubtful; see the notes after them.", "structure": {"cell": {"a": 4.583, "b": 4.405, "c": 5.301, "beta": 104.3}, "sites": [["Li", "2m", 0.4478, 0, 0.7312], ["Ce", "1b", 0, 0.5, 0], ["Fe", "1h", 0.5, 0.5, 0.5], ["H", "2m", 0.2094, 0, 0.9547], ["H", "2n", 0.4523, 0.5, 0.7865], ["H", "4o", 0.2559, 0.2483, 0.4042]], "relaxed_in": "r²SCAN", "starting_structure": "a calculated one from the Alexandria database"}, "values": {"sites": {"Li": {"Vzz_1e21_V_per_m2": -0.07, "asymmetry": 0.98, "isotope": "7Li", "quadrupole_coupling_size_MHz": 0.068, "highest_NQR_line_MHz": 0.039}, "Ce": {"Vzz_1e21_V_per_m2": null}, "Fe": {"Vzz_1e21_V_per_m2": 11.1, "asymmetry": 0.02}, "H1": {"Vzz_1e21_V_per_m2": -0.16, "asymmetry": 0.35, "isotope": "2H", "quadrupole_coupling_size_MHz": 0.011, "highest_NQR_line_MHz": 0.009}, "H2": {"Vzz_1e21_V_per_m2": 0.94, "asymmetry": 0.33, "isotope": "2H", "quadrupole_coupling_size_MHz": 0.065, "highest_NQR_line_MHz": 0.054}, "H3": {"Vzz_1e21_V_per_m2": 0.87, "asymmetry": 0.29, "isotope": "2H", "quadrupole_coupling_size_MHz": 0.06, "highest_NQR_line_MHz": 0.049}}}, "ground_state": {"method": "r²SCAN", "program": "dft", "energy_above_hull_meV_per_atom": 56, "magnetic_order": "ferrimagnetic", "kind_of_order_is_decided_in_this_method": false}, "notes_on_the_results": {"notes": ["In 10²¹ V/m², Vzz comes out as −15.1 (asymmetry 0.95) at Ce. That isn't given as a value, since the f shell may be partly filled, and this calculation can't be relied on for which of its orbitals are filled.", "At Fe, H1, H2 and H3, a coarser mesh of k-points may change the gradient by up to a quarter, or by 0.04 × 10²¹ V/m² where it is small.", "Where the asymmetry is near 1, Vzz's sign and axis say little.", "The remaining notes are on the crystal's structure and ground state.", "The ground state's bands, in r²SCAN, touch or overlap only slightly, and that functional can close a real gap."]}, "run_times": {"this_property": ["r²SCAN single point with electric field gradients, 2 runs (12 atoms, spin-polarised): 80 s (864 k-points) and 2.3 min (1,782 k-points) on 16 vCPUs (Intel Xeon)."]}}